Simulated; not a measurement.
{"formula": "K2CeAcSe4", "space_group": "P2/m", "property": "relaxed structure and formation energy", "method": {"name": "r²SCAN+rVV10", "program": "dft", "known_error": "On compounds with a large volume per atom in our tests, it missed measured formation enthalpies by 0.06 eV per atom and volumes by 1.7% on average."}, "notes": ["A learned potential took the relaxation's first steps, and DFT finished it. No distortion of lower symmetry was looked for, except any that an order of spins or orbitals brings, so the crystal may be unstable against one.", "The values with spin–orbit coupling rest on a further run, with no atom moved and the spins started along c. All the others leave it out.", "The hull is built from a list of measured and predicted phases of these elements, in the same method. Most of those were relaxed by a learned potential and then loosely by DFT, which in a few left the potential's cell as it was.", "A label such as K1 counts that element's sites, in the structure's order.", "The formation energy is relative to bcc K, fcc Ce, fcc Ac and trigonal Se.", "Our list of phases has no other structure of this formula, so none was compared.", "r²SCAN leaves the 4f electron of trivalent Ce at the Fermi level, which can make an insulator a metal. A partly filled 4f shell has several states in r²SCAN, and a calculation can end in one that is up to 0.1 eV per atom above the lowest.", "Actinium has no stable isotope, so this crystal is radioactive.", "Its gap is called direct or indirect in the zone of the magnetic cell, which is twice as large as the crystal's primitive cell and folds its bands.", "r²SCAN+rVV10 can choose the wrong magnetic order, or give one to a crystal that really has none.", "The moment on Ce is the spin alone, without the orbital moment, which opposes the spin and is usually larger."], "caution": "Some of these results are doubtful; see the notes after them.", "values": {"formation_energy_eV_per_atom": -2.056, "energy_above_hull_meV_per_atom": 6, "cohesive_energy_eV_per_atom": 4.66, "band_gap_eV": 1.07, "gap_is_direct": true, "least_direct_gap_eV": 1.07, "density_g_per_cm3": 4.85, "volume_Å3_per_atom": 32.55, "magnetic_order": "antiferromagnetic", "kind_of_order_is_decided_in_this_method": false, "net_moment_μB_per_formula_unit": 0.0, "formation_energy_with_spin_orbit_eV_per_atom": -2.054, "band_gap_with_spin_orbit_eV": 1.01, "dimensions_of_bonding": 3, "is_polar": false, "nearest_neighbours_Å": {"Ce–Se": 3.01, "Ac–Se": 3.1, "K–Se": 3.3}, "neighbours": {"K1": "6 Se (4 at 3.30 and 2 at 3.31 Å) [KSe₆ octahedron, angles 82 to 98°]", "K2": "6 Se (4 at 3.38 and 2 at 3.39 Å) [KSe₆ octahedron, angles 83 to 97°]", "Ce": "6 Se (2 at 3.01 and 4 at 3.02 Å) [CeSe₆ octahedron, angles 85 to 95°]", "Ac": "6 Se at 3.10 Å [AcSe₆ octahedron, angles 85 to 95°]", "Se1": "2 Ce at 3.02 Å, 1 Ac at 3.10 Å and 3 K (1 at 3.31 and 2 at 3.38 Å)", "Se2": "1 Ce at 3.01 Å, 2 Ac at 3.10 Å and 3 K (2 at 3.30 and 1 at 3.39 Å)"}, "lowest_mixture_of_other_formulas": [{"formula": "KAcSe2", "space_group": "R-3m", "share_of_atoms": 0.5, "formation_energy_eV_per_atom": -2.096, "structure_is_by_analogy": true}, {"formula": "KCeSe2", "space_group": "R-3m", "share_of_atoms": 0.5, "formation_energy_eV_per_atom": -2.028, "structure_is_by_analogy": true}], "energy_above_that_mixture_meV_per_atom": 6}, "structure": {"cell": {"a": 7.731, "b": 4.46, "c": 7.982, "beta": 108.89}, "sites": [["K", "1a", 0, 0, 0], ["K", "1e", 0.5, 0.5, 0], ["Ce", "1f", 0, 0.5, 0.5], ["Ac", "1g", 0.5, 0, 0.5], ["Se", "2m", 0.2301, 0, 0.7154], ["Se", "2n", 0.2504, 0.5, 0.2796]], "relaxed_in": "r²SCAN+rVV10", "before_relaxation": {"source": "a calculated one from the Alexandria database", "space_group": "P2/m", "cell": {"a": 7.777, "b": 4.492, "c": 8.117, "beta": 108.6}, "sites": [["K", "1a", 0, 0, 0], ["K", "1e", 0.5, 0.5, 0], ["Ce", "1f", 0, 0.5, 0.5], ["Ac", "1g", 0.5, 0, 0.5], ["Se", "2m", 0.2278, 0, 0.7108], ["Se", "2n", 0.252, 0.5, 0.2838]]}}, "notes_on_the_results": {"notes": ["The lowest orders that were compared lie within 1 meV per magnetic atom of each other, so in this method the crystal would order only below about 10 K, if at all, unless other pairs of spins couple more strongly.", "Through its 6 Se, Ce shares edges with 2 Ce and 4 Ac. Through its 6 Se, Ac shares edges with 4 Ce and 2 Ac. That count leaves out K.", "The magnetic order is undecided, since the lowest states are too close to rank with confidence.", "The gap depends on the order: in r²SCAN+rVV10 and on the same k-points, another state, with a net moment of 1.0 μB per formula unit, has a gap that is 0.08 eV narrower.", "Beside the open 4f shell of trivalent Ce, the gap in r²SCAN+rVV10 usually opens at the 4f levels, and one of this size was typically a third of HSE06's in our tests."]}, "run_times": {"relaxation_and_ground_state": ["The learned potential PET-MAD, first guess at the structure, which DFT may not use (8 atoms): 18 s on 4 vCPUs (Intel Xeon).", "r²SCAN+rVV10 single point, 5 runs (8 atoms): from 24 s (80 k-points, light settings) to 72 s (80 k-points, spin-polarised, light settings) on 4 vCPUs (Intel Xeon), summing to 4.9 min.", "r²SCAN+rVV10 single point, 11 runs (spin-polarised): from 19 s (8 atoms, 96 k-points, light settings) to 55 s (16 atoms, 72 k-points) on 16 vCPUs (Intel Xeon), summing to 6.2 min.", "r²SCAN+rVV10 relaxation (8 atoms, 80 k-points, spin-polarised, 5 steps): 1.8 min on 16 vCPUs (Intel Xeon).", "r²SCAN+rVV10 single point with band energies, 3 runs (16 atoms, spin-polarised): from 59 s (16 k-points, bands at 12 k-points) to 1.9 min (72 k-points, bands at 50 k-points) on 16 vCPUs (Intel Xeon), summing to 4.6 min.", "r²SCAN+rVV10+SOC single point with band energies (16 atoms, 16 k-points, bands at 12 k-points): 8.1 min on 16 vCPUs (Intel Xeon).", "Together these used 5.9 vCPU-hours."]}}